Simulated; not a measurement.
{"material": "amorphous Al₅₇Si₃₁Mg₁₂ oxide", "family": "silicate glasses and oxynitrides", "design": {"base": "Al", "second": "Si", "second_percent": 31, "third": "Mg", "third_percent": 12, "fourth": null, "fourth_percent": 0, "nitrogen": 0}, "nominal_atomic_percent": {"Al": 21.97, "Mg": 4.62, "O": 61.46, "Si": 11.95}, "method": "One cell of this glass, which learned potentials quenched from the melt and DFT then relaxed. One cell's values scatter about the glass's. Springs kept the hot anions from pairing. So fast a quench leaves more disorder than a real glass has, and the composition may really crystallise or unmix. VASP then calculated the cells in r²SCAN+rVV10 at one k-point, without spin. A cell counts as relaxed if no force is over 0.15 eV/Å. A learned potential proposes how the ions follow a strain or a field, and directions in which it slides are pinned. That can leave one cell's modulus a fifth too high. The moduli are Voigt's averages, an upper bound. Neighbours are counted within 1.32 times the cation's usual distance to its three nearest anions, and their means are over the cations. The mean bond length averages each kind of bond's median. The formation energy is from the elements' crystals and molecules, whose runs had their own cutoff and k-meshes, with no correction. The electrons' responses are plain r²SCAN's. The spectrum is of independent electrons on a finer mesh, with the empty bands raised by HSE06's shift. Tauc's line is fitted where α is 30,000 to 200,000 per cm, and no gap is given where it ends well below the cells' lowest transitions. The index is at 633 nm, from ε∞ in a finite field, with that spectrum's dispersion.", "check_against_measurements": {"summary": "Against measurements on dense films and bulk glasses of oxides and oxynitrides, this method's mean error, and its root-mean-square error in a change, were: density 1% low and 5% (45 cases); Young's modulus 18% low and 21% (29 cases); index 1% high and 3% (34 cases); dielectric constant κ 3% low and 37% (76 cases); Tauc gap 13% low and 23% (31 cases, and 1 with no value). Over amorphous materials of all sorts, they were 1% high and 2% for 50 bond lengths, and 1% high and 13% for 53 coordination numbers. No formation energy or thermal conductivity was compared.", "properties": {"density": {"bar": "met", "least_change_taken_as_resolved": "12%"}, "Young's modulus": {"bar": "missed, with an error in a change of 21% (23% among films), against a bar of 11% and 64% for predicting no change", "least_change_taken_as_resolved": "26%"}, "refractive index": {"bar": "missed, with an error in a change of 4.1% among films, against a bar of 3.5% and 19% for predicting no change", "least_change_taken_as_resolved": "7%"}, "dielectric constant κ": {"bar": "missed, with an error in a change of 37% (45% among films), against a bar of 15% and 90% for predicting no change", "least_change_taken_as_resolved": "57%"}, "Tauc gap": {"bar": "missed, with an error in a change of 23%, against a bar of 9% and 39% for predicting no change", "least_change_taken_as_resolved": "26%"}, "mean bond length": {"bar": "missed, with an error in a change of 2.7% among films, against a bar of 2% and 22% for predicting no change", "least_change_taken_as_resolved": "4%"}, "mean coordination number": {"bar": "missed, with an error in a change of 13% (15% among films), against a bar of 10% and 69% for predicting no change", "least_change_taken_as_resolved": "17%"}}}, "atoms_in_the_cell": {"Al": 22, "Mg": 4, "O": 61, "Si": 12}, "density_g_per_cm3": 2.899, "youngs_modulus_gpa": 126.911, "mean_coordination": 4.447, "mean_bond_length_angstrom": 1.791, "formation_energy_ev_per_atom": -3.1, "static_dielectric_constant": 6.852, "refractive_index": 1.619, "tauc_gap_ev": 5.796, "bulk_modulus_gpa": 93.639, "shear_modulus_gpa": 49.804, "electronic_dielectric_constant": 2.585, "hse06_gap_between_levels_at_gamma_ev": 5.75, "failures": [], "structure_from_the_learned_potential": {"cubic_cell_side_angstrom": 10.487, "positions_angstrom": {"Al": [[8.343, 7.677, 1.324], [8.888, 8.833, 8.95], [7.716, 3.308, 3.197], [6.053, 8.055, 10.15], [1.38, 4.531, 10.143], [4.866, 2.805, 4.157], [5.232, 7.519, 5.435], [5.21, 6.997, 2.35], [1.85, 8.055, 5.535], [4.075, 9.422, 3.802], [6.407, 6.602, 7.956], [0.173, 7.125, 3.289], [2.33, 1.519, 9.597], [5.001, 2.769, 8.781], [0.211, 6.869, 8.011], [1.041, 7.563, 0.053], [8.341, 7.836, 6.009], [10.169, 2.556, 1.554], [7.716, 5.928, 3.873], [8.76, 0.127, 1.071], [1.786, 9.249, 8.267], [0.338, 2.402, 4.254]], "Mg": [[8.838, 4.582, 6.148], [3.581, 9.577, 1.025], [10.207, 1.637, 8.857], [3.404, 7.005, 8.658]], "O": [[3.577, 2.522, 3.103], [4.019, 8.261, 2.427], [7.576, 4.245, 4.613], [2.714, 1.168, 0.821], [5.228, 6.779, 9.281], [9.789, 1.371, 0.371], [8.629, 0.18, 8.512], [6.02, 10.404, 7.954], [7.92, 4.733, 2.133], [8.556, 9.226, 5.025], [8.882, 7.05, 2.889], [7.332, 5.008, 7.814], [0.048, 5.433, 6.978], [9.247, 2.483, 3.06], [7.32, 7.959, 8.954], [1.324, 0.396, 8.786], [1.159, 6.388, 4.68], [9.392, 9.923, 2.54], [7.493, 0.831, 6.191], [6.542, 7.682, 1.32], [5.533, 9.414, 4.974], [4.673, 6.218, 6.751], [3.538, 8.004, 4.997], [10.255, 4.198, 0.851], [5.206, 1.482, 5.222], [4.648, 5.56, 1.566], [7.983, 3.886, 10.148], [0.66, 6.06, 9.557], [1.764, 7.526, 7.342], [4.465, 3.7, 7.498], [6.669, 7.594, 6.496], [6.06, 6.751, 3.908], [0.028, 0.589, 4.61], [9.328, 7.877, 7.426], [0.457, 8.604, 4.245], [4.908, 3.531, 10.312], [0.194, 8.491, 9.218], [1.575, 9.749, 6.34], [0.805, 7.235, 1.705], [2.52, 8.394, 10.065], [3.005, 5.366, 9.818], [7.148, 0.797, 1.102], [2.626, 10.371, 4.047], [6.761, 2.318, 8.44], [4.034, 1.253, 8.945], [2.595, 3.837, 1.088], [9.094, 3.029, 7.798], [7.143, 0.482, 3.685], [1.107, 2.324, 2.56], [1.716, 2.008, 5.413], [8.689, 9.066, 0.273], [4.843, 0.134, 2.46], [8.717, 6.351, 5.251], [4.692, 4.323, 4.912], [8.754, 6.375, 0.228], [3.617, 9.275, 7.949], [5.062, 9.543, 10.166], [6.148, 2.568, 2.818], [1.326, 2.936, 9.401], [2.467, 4.779, 6.247], [0.069, 4.005, 4.933]], "Si": [[9.725, 9.723, 4.076], [4.091, 4.718, 6.328], [2.611, 2.383, 1.919], [4.644, 10.184, 8.726], [7.335, 0.814, 7.779], [8.726, 4.879, 0.712], [7.849, 3.664, 8.565], [3.971, 4.676, 0.448], [6.236, 0.919, 2.398], [1.673, 0.429, 5.206], [1.001, 5.099, 5.707], [6.35, 0.358, 5.096]]}}, "structure_relaxed_by_dft": {"cubic_cell_side_angstrom": 10.47, "positions_angstrom": {"Al": [[8.33, 7.663, 1.315], [8.875, 8.821, 8.929], [7.703, 3.297, 3.204], [6.04, 8.048, 10.133], [1.377, 4.527, 10.132], [4.866, 2.813, 4.157], [5.224, 7.509, 5.427], [5.203, 6.986, 2.349], [1.845, 8.034, 5.527], [4.068, 9.406, 3.79], [6.392, 6.595, 7.949], [0.164, 7.104, 3.294], [2.324, 1.52, 9.574], [4.994, 2.758, 8.772], [0.203, 6.854, 8.004], [1.042, 7.551, 0.057], [8.327, 7.816, 5.994], [10.155, 2.551, 1.557], [7.704, 5.913, 3.862], [8.747, 0.128, 1.061], [1.78, 9.228, 8.26], [0.338, 2.394, 4.245]], "Mg": [[8.818, 4.57, 6.137], [3.565, 9.568, 1.021], [10.195, 1.635, 8.839], [3.407, 6.993, 8.626]], "O": [[3.581, 2.522, 3.102], [4.016, 8.248, 2.415], [7.551, 4.235, 4.618], [2.71, 1.162, 0.815], [5.217, 6.763, 9.279], [9.778, 1.372, 0.369], [8.622, 0.179, 8.495], [6.011, 10.384, 7.915], [7.909, 4.723, 2.138], [8.526, 9.214, 5.017], [8.862, 7.038, 2.877], [7.316, 5.005, 7.808], [0.033, 5.416, 6.979], [9.233, 2.477, 3.06], [7.302, 7.956, 8.933], [1.323, 0.393, 8.768], [1.157, 6.377, 4.683], [9.385, 9.914, 2.53], [7.498, 0.853, 6.171], [6.531, 7.669, 1.316], [5.525, 9.398, 4.965], [4.656, 6.222, 6.756], [3.534, 7.988, 4.987], [10.244, 4.195, 0.859], [5.208, 1.487, 5.213], [4.641, 5.547, 1.577], [7.98, 3.864, 10.135], [0.657, 6.047, 9.547], [1.759, 7.504, 7.332], [4.47, 3.7, 7.494], [6.66, 7.572, 6.483], [6.052, 6.74, 3.907], [0.024, 0.591, 4.613], [9.311, 7.863, 7.41], [0.447, 8.587, 4.245], [4.911, 3.519, 10.304], [0.196, 8.475, 9.202], [1.563, 9.726, 6.336], [0.803, 7.218, 1.709], [2.519, 8.384, 10.042], [3.003, 5.358, 9.799], [7.136, 0.802, 1.086], [2.613, 10.345, 4.032], [6.748, 2.31, 8.429], [4.023, 1.25, 8.92], [2.592, 3.828, 1.087], [9.076, 3.019, 7.772], [7.133, 0.481, 3.667], [1.109, 2.318, 2.559], [1.72, 2.005, 5.41], [8.678, 9.049, 0.27], [4.826, 0.135, 2.452], [8.723, 6.339, 5.229], [4.673, 4.334, 4.904], [8.728, 6.365, 0.217], [3.611, 9.247, 7.92], [5.049, 9.533, 10.142], [6.135, 2.568, 2.811], [1.323, 2.936, 9.382], [2.458, 4.775, 6.261], [0.071, 3.993, 4.923]], "Si": [[9.702, 9.711, 4.071], [4.082, 4.718, 6.329], [2.614, 2.374, 1.921], [4.636, 10.167, 8.695], [7.33, 0.817, 7.76], [8.714, 4.872, 0.713], [7.834, 3.656, 8.551], [3.969, 4.668, 0.45], [6.219, 0.923, 2.383], [1.673, 0.425, 5.204], [0.994, 5.087, 5.71], [6.351, 0.358, 5.086]]}}, "run_times": ["melt and quench on the learned potential PET-MAD-S 1.6 (with VASP's single points, to correct its pressure), 6 runs (99 to 101 atoms): 5,948 to 7,640 s each on 4 vCPUs (AMD EPYC).", "r²SCAN+rVV10 relaxation in VASP, 6 runs (99 to 101 atoms): 279 to 1,954 s each on 16 vCPUs (AMD EPYC, Intel Xeon).", "r²SCAN response to a field in VASP, 4 runs (99 to 101 atoms): 771 to 1,138 s each on 16 vCPUs (AMD EPYC, Intel Xeon).", "r²SCAN+rVV10 force constants in VASP, 4 runs (99 to 101 atoms): 491 to 721 s each on 16 vCPUs (AMD EPYC).", "r²SCAN+rVV10 elastic constants in VASP, 6 runs (99 to 101 atoms): 692 to 855 s each on 16 vCPUs (AMD EPYC, Intel Xeon).", "HSE06 levels in VASP, 4 runs (99 to 101 atoms): 109 to 119 s each on 16 vCPUs (AMD EPYC).", "r²SCAN optical spectrum in VASP, 4 runs (99 to 101 atoms): 371 to 500 s each on 16 vCPUs (AMD EPYC)."]}